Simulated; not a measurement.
{"formula": "MgCu4Ge2", "space_group": "R-3m", "property": "orbital make-up of the electronic states", "method": {"name": "r²SCAN, with Löwdin's projections of the states", "program": "our DFT code", "known_error": "In our tests on 61 crystals, our DFT code and VASP agreed within 0.05 eV on a centre and 1 point on a share nine times in ten, but another choice of orbitals often changes a share by 10 to 60% of itself, and typically moves a centre by 0.1 eV, or by 0.3 for an early metal's d and 0.7 for a metal's p."}, "notes": ["Our DFT code projects the states on free atoms' orbitals, made orthogonal by Löwdin's method, and our own script averages over energy, so counts and shares are approximate.", "A shell's centre is the mean energy of the middle 80% of its filled states, over all its element's atoms, and its marks are the means around their 10% and 90% points. Its count includes its share of the bonds, so a formally empty shell has one too.", "Energies are from the Fermi level, and states are counted down to −12 eV, or −17 for Ge 4s and Ge 4p. A shell may have gaps between its marks, so its centre is a mean and needn't be a level. Weight in a distant band can pull a mark far out, and the centre too.", "Densities of states are of both spins, and are converged to about 5%, except beside narrow peaks and in dips. Those at the Fermi level are averaged over about 0.1 eV, so beside a steep edge they take in its tail.", "The rest of the states lies in shells that aren't named, such as most elements' outer s, or in no orbital, as between the atoms. Most metals' empty p shells aren't projected on, so their neighbours' counts and shares take in part of that weight."], "values": {"filled_shells": {"Cu 3d": {"electrons_per_atom": 9.8, "centre_eV": -3.34, "lower_mark_eV": -4.7, "upper_mark_eV": -2.2}, "Ge 4s": {"electrons_per_atom": 1.7, "centre_eV": -8.84, "lower_mark_eV": -10.8, "upper_mark_eV": -2.6}, "Ge 4p": {"electrons_per_atom": 3.7, "centre_eV": -3.38, "lower_mark_eV": -6.2, "upper_mark_eV": -0.5}}, "states_at_the_fermi_level_per_eV_per_atom": 0.31, "mean_states_per_eV_per_atom_in_ranges_from_the_fermi_level": {"−1.5 to 0 eV": 0.41, "−0.3 to 0 eV": 0.34, "0 to 0.3 eV": 0.29, "0 to 1.5 eV": 0.23}, "shares_at_the_fermi_level_percent": {"Ge 4p": 57, "Cu 3d": 24, "Ge 4s": 3, "the rest": 15}, "states_at_the_fermi_level_per_eV_per_atom_of_its_element": {"Cu 3d": 0.13, "Ge 4s": 0.037, "Ge 4p": 0.62}}, "structure": {"cell": {"a": 4.092, "c": 21.235}, "sites": [["Mg", "3a", 0, 0, 0], ["Cu", "6c", 0, 0, 0.1396], ["Cu", "6c", 0, 0, 0.4396], ["Ge", "6c", 0, 0, 0.2566]], "relaxed_in": "r²SCAN", "starting_structure": "a calculated one from the Alexandria database"}, "ground_state": {"method": "r²SCAN", "program": "our DFT code", "energy_above_hull_meV_per_atom": 90, "magnetic_order": "none"}, "notes_on_the_results": {"notes": ["Within 1.5 eV of the Fermi level the density of states, per eV and atom and averaged over about 0.1 eV, is highest (0.46) at the lower end of that range. Within 1.5 eV of the Fermi level it is lowest (0.14) at the upper end of that range."]}, "run_times": {"this_property": ["Our DFT code, r²SCAN single point with density of states (7 atoms, 10×10×10 k-mesh, 19×19×19 k-mesh for the density of states): 24 s on 16 vCPUs (AMD EPYC)."]}}